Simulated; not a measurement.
{"formula": "Ca3Mo2O7", "space_group": "Cc", "property": "refractive index and optical absorption", "method": {"name": "r²SCAN+U by independent particles, moved to HSE06's gap, without excitons, local fields, phonons or spin–orbit coupling", "program": "dft", "known_error": "We have no test on magnets, and in our tests on 54 other crystals with direct gaps over 1.2 eV, it missed the refractive index measured below the gap by 3% on average."}, "notes": ["Those differ slightly, which adds to the error of any difference between the runs, and can by itself fail a check.", "In a magnet one shift for all transitions is crude, and those within an ion's own shell, which colour many such crystals, are missing.", "The onsets share the error of HSE06's gap. In our one test on a magnet of a 4d or 5d metal HSE06's gap was about 2 eV wider than the measured one, and in 44 magnetic insulators of 3d metals it missed by 0.7 eV on average.", "Coordinates of k are in the reciprocal axes of the conventional cell.", "The remaining notes are on the crystal's structure and ground state.", "The gap in r²SCAN+U may be too narrow, but a U on Mo or W can also open a gap in a crystal that is really a metal.", "r²SCAN+U can choose the wrong magnetic order, or give one to a crystal that really has none.", "With a U, an order of the d orbitals can distort a crystal far more than it really does."], "caution": "Some of these results are doubtful; see the notes after them.", "values": {"refractive_index_at_long_wavelengths": 2.28, "electronic_permittivity": 5.21, "refractive_index_at_589_nm": 2.71, "refractive_index_at_589_nm_by_polarisation": {"at 29° from a": 3.21, "along b": 2.29, "at 29° from c": 2.53}, "birefringence_at_long_wavelengths": 0.221, "birefringence_at_589_nm": 0.913, "abbe_number": null, "onset_of_direct_absorption_at_1_per_μm_eV": 1.85, "onset_above_band_gap_eV": 0.19, "onset_of_direct_absorption_at_10_per_μm_eV": 2.03, "direct_absorption_at_589_nm_per_μm": 22, "efficiency_of_an_ideal_solar_cell_0.5_μm_thick_by_direct_absorption_percent": 20.0}, "structure": {"cell": {"a": 19.339, "b": 5.528, "c": 5.706, "beta": 90.16}, "sites": [["Ca", "4a", 0, 0.2342, 0], ["Ca", "4a", 0.1889, 0.2415, 0.8916], ["Ca", "4a", 0.3114, 0.2576, 0.3885], ["Mo", "4a", 0.1005, 0.2522, 0.4461], ["Mo", "4a", 0.3992, 0.2481, 0.9427], ["O", "4a", 0.0812, 0.0447, 0.7514], ["O", "4a", 0.1186, 0.4552, 0.1451], ["O", "4a", 0.1999, 0.164, 0.4788], ["O", "4a", 0.3001, 0.3379, 0.9808], ["O", "4a", 0.38, 0.0535, 0.6549], ["O", "4a", 0.4205, 0.4451, 0.2356], ["O", "4a", 0.4997, 0.1581, 0.9169]], "relaxed_in": "r²SCAN+U (U = 2.7 eV on Mo)", "starting_structure": "a calculated one from the Materials Project"}, "ground_state": {"method": "r²SCAN+U", "program": "dft", "energy_above_hull_meV_per_atom": 10, "magnetic_order": "antiferromagnetic"}, "notes_on_the_results": {"notes": ["Every transition is moved up by 0.22 eV, which makes the least direct gap 1.71 eV, as in HSE06. The band gap in HSE06 is 1.66 eV, and without phonons nothing is absorbed between the two.", "The transition across r²SCAN+U's least direct gap, at the zone-boundary point k = (0.5, 0.5, −0.5), is forbidden or nearly so: its Kane energy 2|p|²/m is under 0.01 eV. No transition at that point up to 3.0 eV higher has a mean Kane energy of 1 eV.", "Some polarisation reaches 1 per μm at 1.81 eV, and at 1.94 eV all of them do, a spread of 0.13 eV. The first polarisation lies at 12° from a and the last nearly perpendicular to the ab plane, 81° apart.", "Up to 9 eV, the mean ε₂, smoothed, has 6 peaks, of which the lowest in energy and the most prominent are 4.1 at 2.1 eV, 2.0 at 3.0 eV, 3.6 at 4.2 eV and 5.5 at 8.7 eV.", "Light of 589 nm lies above the direct gap, so the index there is the real part of a complex one, which we haven't tested and which can change fast with the wavelength. The mean index doesn't rise from 656 nm to 486, where it is 2.79 and 2.13, so it has no Abbe number.", "The mean indices, the absorption, its onsets and the efficiency are from n and k averaged over the three principal polarisations, whose permittivities are the eigenvalues of the complex tensor. The electronic permittivity is the mean of those eigenvalues in the static limit, and so needn't be the mean index squared. At 589 nm the three polarisations have indices of 2.29, 2.33 and 3.50, and coefficients 4πk/λ of 3.8, 3.3 and 58 per μm. The principal polarisations aren't all linear here, so their indices differ from those of linear ones, which give the birefringence. The onsets that are given for single polarisations are for linear ones, which needn't be these. Where the polarisations differ much, a real film or powder can be far from their mean, depending on its grains' size and orientation.", "Sunlight (AM1.5G) offers 23.7 mA/cm² above the band gap of 1.66 eV, of which a film 500 nm thick on a mirror, with no reflection at its front, absorbs 16.1. With only the radiative loss of a perfect absorber with that gap, a film's efficiency would be 20.0%.", "HSE06 can hold up moments and open a false gap in a compound of a 4d or 5d metal that is really a metal, as many ruthenates and molybdates are.", "The remaining notes are on the crystal's structure and ground state.", "The crystal's relaxation began in space group Cmc2_1 with 24 atoms in the primitive cell, and didn't keep that symmetry."]}, "run_times": {"this_property": ["HSE06 single point with band energies (24 atoms, 25 k-points, bands at 4 k-points, spin-polarised): 2.1 min on 16 vCPUs (AMD EPYC).", "PBEsol+U single point, 2 runs (24 atoms, 15 k-points, spin-polarised): 17 s each on 4 vCPUs (AMD EPYC).", "PBEsol+U search for the lowest filling of the orbitals (24 atoms, 15 k-points, spin-polarised, light settings): 85 s on 4 vCPUs (AMD EPYC).", "HSE06 single point with band energies (24 atoms, 25 k-points, bands at 5 k-points, spin-polarised): 8.0 min on 16 vCPUs (AMD EPYC).", "r²SCAN+U single point with independent-particle optics, 2 runs (24 atoms, 147 k-points, spin-polarised): 2.5 min (1 k-point for the optics, 81 empty bands) and 31 min (118 empty bands) on 16 vCPUs (AMD EPYC).", "Together these used 12 vCPU-hours."]}}